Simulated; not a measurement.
{"formula": "WRh6Pt2", "space_group": "C2/m", "property": "plasma frequency and Fermi velocity", "method": {"name": "r²SCAN", "program": "The DFT code and BoltzTraP2 26.3.1", "known_error": "In our tests on 28 metals, its plasma frequencies missed the measured ones by 13% in the median and were mostly too high, most of all in the magnets Fe and FeSn, at 1.7 and 2.6 times the measured."}, "notes": ["BoltzTraP2 interpolated the bands from 9434 irreducible k-points. The sums over the Fermi surface are at 300 K, without spin–orbit coupling. The plasma frequency is Drude's, unscreened. All electrons are taken to have one mean free path λ, which isn't calculated. Correlations that make electrons heavier are left out."], "structure": {"cell": {"a": 8.589, "b": 3.852, "c": 8.144, "beta": 108.09}, "sites": [["W", "2a", 0, 0, 0], ["Rh", "4i", 0.0007, 0, 0.3298], ["Rh", "4i", 0.3351, 0, 0.1106], ["Rh", "4i", 0.3384, 0, 0.449], ["Pt", "4i", 0.3357, 0, 0.7789]], "relaxed_in": "r²SCAN", "starting_structure": "a calculated one from the Alexandria database"}, "values": {"plasma_frequency_eV": 4.35, "rms_fermi_velocity_1e5_m_per_s": 3.28, "resistivity_times_mean_free_path_1e-16_ohm_m2": 9.54, "lowest_plasma_frequency_eV": 4.23, "highest_plasma_frequency_eV": 4.52, "resistivity_times_mean_free_path_along_best_axis_1e-16_ohm_m2": 8.98, "resistivity_times_mean_free_path_along_worst_axis_1e-16_ohm_m2": 9.91}, "ground_state": {"method": "r²SCAN", "program": "dft", "energy_above_hull_meV_per_atom": 29, "magnetic_order": "none"}, "notes_on_the_results": {"notes": ["The plasma frequency is 4.52 eV at 10° from [10−1], 4.31 at 7° from [101] and 4.23 along b, with a root mean square of 4.35. On their own k-mesh, these sums have 0.96 states per eV and atom at the Fermi level.", "The resistivity times λ is 8.98 × 10⁻¹⁶ Ω m² along [10−1], 9.78 along b and 9.91 at 5° from [101], with a harmonic mean of 9.54."]}, "run_times": {"this_property": ["r²SCAN single point with band energies, 21 runs (9 atoms, 384 k-points): from 10 s (bands at 164 k-points) to 27 s (bands at 1,048 k-points) on 16 vCPUs (AMD EPYC), summing to 6.3 min.", "BoltzTraP2, band interpolation and Boltzmann transport, 3 runs (9 atoms, 10 bands): from 5 s (164 irreducible k-points) to 9 s (1,214 irreducible k-points) on 4 vCPUs (AMD EPYC), summing to 19 s.", "BoltzTraP2, band interpolation and Boltzmann transport, 2 runs (9 atoms, 10 bands): 43 s (3,989 irreducible k-points) and 4.9 min (9,434 irreducible k-points) on 32 vCPUs (AMD EPYC).", "Together these used 4.7 vCPU-hours."]}}